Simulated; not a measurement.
{"material": "amorphous Y₀.₉La₀.₁O₀.₉₁N₀.₃₉ on monolayer MoS₂", "family": "amorphous insulators on monolayer channels", "design": {"channel": "MoS2", "host": "Y", "guest": "La", "share": 0.1, "nitrogen": 0.3}, "what": "one periodic stack of amorphous Y₀.₉La₀.₁O₀.₉₁N₀.₃₉ and monolayer MoS₂, with two interfaces", "formula": "La5Mo12Y43H8N20O46S24", "method": "A stack is periodic, with one perfect trigonal prismatic sheet of 12 formula units between the two faces of a film of the insulator. The film was melted and quenched alone by the learned potential PET-MAD, with every mass set to 25 u, and four hydrogens on each face, which extra anions balance (two H₂O in an oxide). Restraints kept it within 21 Å, the anions apart, and each hydrogen on an anion near its face. That potential, with D3's dispersion, laid the sheet on the film and set the stack's height. Then r²SCAN+rVV10 relaxed its atoms for up to about eight steps at Γ, and r²SCAN at one other k-point lined up the sheet and the film's middle by the potentials at their atoms. The insulator's edges are medians over 6 cells of the glass alone, which PET-MAD quenched and r²SCAN relaxed. They are from PBE0 with 1/ε∞ of exact exchange, in one snapshot of PET-MAD's zero-point and 300 K vibrations. The sheet is cut from the 2H crystal, as r²SCAN+rVV10 relaxes that. Its edges are the free sheet's in HSE06, each moved as spin–orbit coupling moves r²SCAN's. The code is our DFT code, but for the crystal, the spin–orbit shifts and the glass's ε∞, which are VASP's.", "check_against_measurements": {"summary": "This method failed its check, against 20 barriers for holes by photoemission on MoS₂ and WS₂ of one or more layers. A change of insulator was 1.31 eV off (root mean square), where 0.5 was allowed and predicting no change gives 1.28. The values were 1.0 eV off, and the worst, one each of TiO₂ and ZnO, 2.5 eV. Three changes of channel on silica were 0.95 eV off, against 0.57. Six conduction edges by internal photoemission were from 0.4 eV too low to 1.4 eV too high. These figures are from before hydrogen was tethered to the anions in the melt. The channel's gap, which the barrier for electrons subtracts, is unchecked, as are the density, the permittivity and the bonds.", "properties": {}}, "caveats": ["The barriers rest on the dipoles of the film's faces, which the potential and the assumed amount of hydrogen set, and the standard errors leave that out. The potential feels no long-range field, and nothing keeps a film unpolarised. So a stack's barriers are for the film's middle, between faces whose own can differ by 2 eV. An insulator that is grown on a sheet may meet it quite differently, and its screening of the sheet's gap isn't included.", "A stack has a gap if r²SCAN gives it over 0.3 eV at its one k-point. The others are averaged in, and the mean is unsound if they are the majority.", "By our own rule, a cell is partly crystallised if its cations' strongest Bragg peak is over half a perfect crystal's. Glassy ones have 0.15 to 0.4 of it, and some lie between.", "The hybrid's gaps of these glasses can miss those of real films by about 2 eV either way. Silica's is 9.9 eV against a measured 8.9 (Afanas'ev and Stesmans, 2000).", "The quick quench leaves defects in some films, such as molecules of water, or silicon with under four anions."], "this_stack": {"electron_barrier_ev": null, "hole_barrier_ev": null, "r2scan_gap_at_one_k_point_ev": 0.106}, "mean_of_all_stacks": {"electron_barrier_ev": null, "hole_barrier_ev": null, "percent_with_a_gap": 0.0}, "partly_crystallised": false, "strongest_bragg_peak_of_the_cations": 0.456, "closest_pair_across_without_hydrogen": {"atoms": "S–N", "angstrom": 2.93}, "hydrogens_on_no_anion": 0, "oxygens_with_two_or_more_hydrogens": 0, "quench_ps": 14.4, "structure_from_learned_potential": {"lattice_angstrom": [[11.0, 0.0, 0.0], [-5.5, 9.526, 0.0], [0.0, 0.0, 25.322]], "sites_fractional": [["Mo", 0.1787, 0.6557, 0.0569], ["S", 0.8473, 0.3227, 0.9925], ["S", 0.8495, 0.326, 0.1144], ["Mo", 0.3459, 0.9906, 0.0572], ["S", 0.0163, 0.6576, 0.9946], ["S", 0.0111, 0.6547, 0.1176], ["Mo", 0.18, 0.1559, 0.0556], ["S", 0.8477, 0.8248, 0.9937], ["S", 0.843, 0.8198, 0.1155], ["Mo", 0.346, 0.4896, 0.0544], ["S", 0.0137, 0.1556, 0.9934], ["S", 0.0124, 0.1569, 0.1158], ["Mo", 0.5135, 0.825, 0.0566], ["S", 0.1805, 0.4921, 0.9931], ["S", 0.1801, 0.4886, 0.1169], ["Mo", 0.5128, 0.3222, 0.0541], ["S", 0.1794, 0.9894, 0.9951], ["S", 0.1774, 0.9897, 0.1181], ["Mo", 0.6803, 0.6557, 0.0531], ["S", 0.3449, 0.322, 0.9931], ["S", 0.3476, 0.3241, 0.1157], ["Mo", 0.846, 0.9894, 0.0551], ["S", 0.5122, 0.6601, 0.9938], ["S", 0.5167, 0.6556, 0.1147], ["Mo", 0.6809, 0.1581, 0.055], ["S", 0.3434, 0.8227, 0.9968], ["S", 0.3463, 0.8232, 0.1188], ["Mo", 0.8481, 0.4902, 0.0539], ["S", 0.5121, 0.1545, 0.9938], ["S", 0.5158, 0.1602, 0.1167], ["Mo", 0.0131, 0.822, 0.0559], ["S", 0.6799, 0.4885, 0.9922], ["S", 0.6804, 0.4892, 0.1144], ["Mo", 0.0142, 0.3241, 0.0541], ["S", 0.6799, 0.9901, 0.9942], ["S", 0.6821, 0.9931, 0.1175], ["O", 0.362, 0.4623, 0.7428], ["N", 0.4104, 0.9167, 0.4959], ["O", 0.7214, 0.4938, 0.5415], ["O", 0.8202, 0.759, 0.5725], ["N", 0.7771, 0.2676, 0.2304], ["La", 0.5604, 0.0987, 0.5431], ["Y", 0.0747, 0.9091, 0.3844], ["O", 0.5676, 0.6074, 0.8816], ["O", 0.7465, 0.0602, 0.8493], ["O", 0.4392, 0.6577, 0.2275], ["O", 0.8745, 0.5711, 0.4239], ["N", 0.6326, 0.7555, 0.6745], ["N", 0.2863, 0.6139, 0.4471], ["Y", 0.8078, 0.2456, 0.6905], ["N", 0.006, 0.3362, 0.7416], ["Y", 0.867, 0.412, 0.5568], ["O", 0.3367, 0.3679, 0.4637], ["Y", 0.6527, 0.1512, 0.3042], ["Y", 0.1157, 0.6007, 0.6291], ["Y", 0.2225, 0.5619, 0.7545], ["O", 0.9594, 0.7791, 0.6809], ["O", 0.9952, 0.777, 0.3123], ["N", 0.8829, 0.1671, 0.3109], ["O", 0.3263, 0.3767, 0.3363], ["O", 0.4437, 0.9694, 0.7712], ["Y", 0.2738, 0.9358, 0.7111], ["O", 0.7587, 0.0422, 0.7259], ["O", 0.169, 0.2619, 0.8246], ["Y", 0.8549, 0.1028, 0.4685], ["N", 0.0344, 0.6748, 0.5664], ["O", 0.1778, 0.7889, 0.41], ["Y", 0.3783, 0.1913, 0.3332], ["O", 0.5972, 0.6313, 0.456], ["La", 0.839, 0.7022, 0.4861], ["N", 0.4858, 0.6373, 0.5643], ["O", 0.0801, 0.4368, 0.5666], ["Y", 0.1811, 0.258, 0.7206], ["N", 0.4134, 0.9956, 0.3144], ["Y", 0.4014, 0.7945, 0.2905], ["O", 0.663, 0.7012, 0.3261], ["Y", 0.7794, 0.591, 0.6333], ["Y", 0.8939, 0.4435, 0.7945], ["O", 0.6421, 0.928, 0.2689], ["O", 0.6416, 0.5292, 0.2434], ["O", 0.6143, 0.3125, 0.3505], ["O", 0.1703, 0.8961, 0.7884], ["O", 0.7762, 0.3617, 0.8645], ["N", 0.0057, 0.336, 0.426], ["Y", 0.4266, 0.9532, 0.4032], ["Y", 0.1876, 0.7695, 0.4959], ["Y", 0.7866, 0.3194, 0.4116], ["Y", 0.0582, 0.2103, 0.3611], ["O", 0.0386, 0.0414, 0.7552], ["Y", 0.4294, 0.5606, 0.3923], ["N", 0.5574, 0.4324, 0.6522], ["Y", 0.3697, 0.2204, 0.6313], ["O", 0.0855, 0.2986, 0.2308], ["La", 0.3144, 0.3904, 0.2426], ["Y", 0.529, 0.8415, 0.7327], ["O", 0.1039, 0.6208, 0.8085], ["O", 0.79, 0.8554, 0.7966], ["Y", 0.4936, 0.7583, 0.4921], ["Y", 0.0494, 0.8819, 0.5957], ["Y", 0.2959, 0.8182, 0.834], ["N", 0.2315, 0.3123, 0.6358], ["O", 0.3011, 0.0825, 0.4115], ["O", 0.6927, 0.2803, 0.7525], ["Y", 0.0231, 0.2175, 0.5962], ["Y", 0.3789, 0.4651, 0.8355], ["Y", 0.2632, 0.1264, 0.8117], ["N", 0.4815, 0.3347, 0.829], ["N", 0.9245, 0.9946, 0.4089], ["O", 0.4802, 0.7832, 0.3681], ["La", 0.7752, 0.5634, 0.3312], ["O", 0.062, 0.177, 0.5167], ["Y", 0.852, 0.9075, 0.7032], ["Y", 0.1001, 0.9558, 0.2549], ["O", 0.9073, 0.4502, 0.3357], ["Y", 0.2411, 0.1389, 0.4857], ["Y", 0.5536, 0.374, 0.7424], ["O", 0.8965, 0.9222, 0.2313], ["O", 0.9299, 0.0034, 0.6259], ["N", 0.2998, 0.7198, 0.6901], ["N", 0.9151, 0.7237, 0.8791], ["O", 0.7524, 0.2536, 0.4956], ["N", 0.3141, 0.1748, 0.2423], ["Y", 0.5099, 0.4639, 0.5255], ["Y", 0.9222, 0.1251, 0.7993], ["Y", 0.9929, 0.4147, 0.2659], ["N", 0.4215, 0.7045, 0.806], ["O", 0.4824, 0.8967, 0.8899], ["Y", 0.9419, 0.7812, 0.7916], ["Y", 0.1063, 0.5745, 0.3844], ["Y", 0.1703, 0.4137, 0.4891], ["O", 0.7776, 0.5585, 0.785], ["O", 0.417, 0.2219, 0.5422], ["Y", 0.6786, 0.7507, 0.2426], ["O", 0.6841, 0.956, 0.5228], ["La", 0.5957, 0.1437, 0.8401], ["Y", 0.6234, 0.8164, 0.8569], ["Y", 0.6878, 0.5039, 0.8698], ["O", 0.3304, 0.0261, 0.875], ["O", 0.1369, 0.0728, 0.3255], ["N", 0.673, 0.0796, 0.3986], ["O", 0.2657, 0.985, 0.6257], ["Y", 0.436, 0.5509, 0.6516], ["O", 0.8862, 0.4649, 0.6475], ["Y", 0.6944, 0.845, 0.5937], ["Y", 0.8665, 0.1062, 0.2281], ["O", 0.7993, 0.2017, 0.6032], ["O", 0.2016, 0.581, 0.3068], ["Y", 0.7281, 0.9304, 0.3553], ["O", 0.0892, 0.9096, 0.5013], ["N", 0.3413, 0.1713, 0.7234], ["H", 0.4244, 0.6782, 0.1917], ["H", 0.38, 0.1678, 0.2156], ["H", 0.7221, 0.2778, 0.2001], ["H", 0.6557, 0.4803, 0.2146], ["H", 0.331, 0.0443, 0.9122], ["H", 0.983, 0.696, 0.8949], ["H", 0.9161, 0.795, 0.905], ["H", 0.4774, 0.9186, 0.9262]]}, "structure_after_r2scan": {"lattice_angstrom": [[11.0, 0.0, 0.0], [-5.5, 9.526, 0.0], [0.0, 0.0, 25.322]], "sites_fractional": [["Mo", 0.1726, 0.5917, 0.0574], ["S", 0.8404, 0.2575, 0.9941], ["S", 0.8436, 0.2572, 0.1179], ["Mo", 0.3399, 0.9258, 0.0584], ["S", 0.0067, 0.593, 0.996], ["S", 0.0055, 0.5891, 0.1197], ["Mo", 0.1737, 0.0921, 0.0579], ["S", 0.8404, 0.7596, 0.9974], ["S", 0.8383, 0.7569, 0.12], ["Mo", 0.3407, 0.4253, 0.0563], ["S", 0.0071, 0.0898, 0.9955], ["S", 0.0075, 0.0949, 0.1191], ["Mo", 0.5071, 0.7585, 0.0581], ["S", 0.1747, 0.4273, 0.9945], ["S", 0.1746, 0.4256, 0.1178], ["Mo", 0.5069, 0.2598, 0.057], ["S", 0.173, 0.9244, 0.9968], ["S", 0.1732, 0.926, 0.1207], ["Mo", 0.6731, 0.5919, 0.0573], ["S", 0.3394, 0.2575, 0.9951], ["S", 0.3413, 0.2608, 0.1186], ["Mo", 0.8411, 0.9257, 0.0585], ["S", 0.5069, 0.5934, 0.996], ["S", 0.5073, 0.5899, 0.1188], ["Mo", 0.6762, 0.0929, 0.0571], ["S", 0.3394, 0.7581, 0.997], ["S", 0.3385, 0.7581, 0.1192], ["Mo", 0.8409, 0.4229, 0.0567], ["S", 0.5071, 0.0922, 0.9967], ["S", 0.5093, 0.0943, 0.1191], ["Mo", 0.0067, 0.7587, 0.0586], ["S", 0.6742, 0.4262, 0.9951], ["S", 0.6745, 0.4248, 0.1183], ["Mo", 0.0077, 0.2587, 0.0557], ["S", 0.6749, 0.9239, 0.9962], ["S", 0.6755, 0.927, 0.1206], ["O", 0.3652, 0.4847, 0.7417], ["N", 0.41, 0.9331, 0.4952], ["O", 0.7232, 0.5152, 0.5414], ["O", 0.8255, 0.7849, 0.5726], ["N", 0.7785, 0.2867, 0.2278], ["La", 0.5557, 0.1099, 0.545], ["Y", 0.0749, 0.9242, 0.3879], ["O", 0.5717, 0.6319, 0.8816], ["O", 0.7484, 0.0813, 0.8491], ["O", 0.4377, 0.6722, 0.2269], ["O", 0.8891, 0.5978, 0.4238], ["N", 0.6374, 0.7803, 0.6735], ["N", 0.2809, 0.6313, 0.4478], ["Y", 0.8114, 0.2657, 0.6903], ["N", 0.0103, 0.3582, 0.7412], ["Y", 0.8613, 0.4249, 0.557], ["O", 0.3337, 0.3852, 0.4608], ["Y", 0.6534, 0.1725, 0.3046], ["Y", 0.1159, 0.6185, 0.627], ["Y", 0.2253, 0.5839, 0.7521], ["O", 0.969, 0.8042, 0.6803], ["O", 0.991, 0.7914, 0.3142], ["N", 0.8839, 0.1853, 0.3095], ["O", 0.3202, 0.3898, 0.334], ["O", 0.4467, 0.992, 0.7691], ["Y", 0.2748, 0.9587, 0.7094], ["O", 0.7622, 0.0634, 0.7272], ["O", 0.1762, 0.2867, 0.8245], ["Y", 0.8551, 0.1216, 0.4679], ["N", 0.0356, 0.6978, 0.5658], ["O", 0.1889, 0.8115, 0.4067], ["Y", 0.3765, 0.2061, 0.3331], ["O", 0.5941, 0.6457, 0.4535], ["La", 0.8397, 0.7235, 0.4872], ["N", 0.4933, 0.6587, 0.5631], ["O", 0.0741, 0.4514, 0.5648], ["Y", 0.1854, 0.2796, 0.7189], ["N", 0.418, 0.017, 0.3128], ["Y", 0.402, 0.8116, 0.2921], ["O", 0.6518, 0.7126, 0.3258], ["Y", 0.7834, 0.6127, 0.6316], ["Y", 0.9001, 0.4668, 0.794], ["O", 0.6425, 0.9431, 0.2691], ["O", 0.6439, 0.5432, 0.2429], ["O", 0.6118, 0.3316, 0.3505], ["O", 0.1767, 0.9214, 0.788], ["O", 0.7807, 0.3858, 0.8641], ["N", 0.0047, 0.3517, 0.4243], ["Y", 0.4267, 0.9744, 0.4035], ["Y", 0.186, 0.783, 0.4939], ["Y", 0.7868, 0.3395, 0.4124], ["Y", 0.0578, 0.2237, 0.3617], ["O", 0.0445, 0.0655, 0.7547], ["Y", 0.425, 0.5729, 0.3918], ["N", 0.563, 0.456, 0.6514], ["Y", 0.376, 0.2448, 0.6297], ["O", 0.0811, 0.3053, 0.2295], ["La", 0.3124, 0.4003, 0.241], ["Y", 0.5306, 0.8647, 0.7298], ["O", 0.1094, 0.6448, 0.8068], ["O", 0.8008, 0.8789, 0.7984], ["Y", 0.495, 0.7746, 0.491], ["Y", 0.0532, 0.9029, 0.5967], ["Y", 0.302, 0.8416, 0.8323], ["N", 0.2358, 0.3344, 0.6341], ["O", 0.304, 0.1023, 0.4109], ["O", 0.6987, 0.3041, 0.7523], ["Y", 0.0257, 0.2371, 0.5956], ["Y", 0.384, 0.4896, 0.8322], ["Y", 0.2692, 0.151, 0.8105], ["N", 0.4878, 0.3593, 0.8271], ["N", 0.9204, 0.0113, 0.4079], ["O", 0.4781, 0.8021, 0.3704], ["La", 0.7728, 0.5818, 0.3336], ["O", 0.0621, 0.1932, 0.516], ["Y", 0.855, 0.9284, 0.7038], ["Y", 0.0921, 0.967, 0.2577], ["O", 0.9009, 0.4619, 0.3355], ["Y", 0.2428, 0.1577, 0.4852], ["Y", 0.5574, 0.3967, 0.7402], ["O", 0.8899, 0.9316, 0.2302], ["O", 0.9335, 0.025, 0.6265], ["N", 0.3008, 0.7397, 0.6877], ["N", 0.9279, 0.7421, 0.8794], ["O", 0.7477, 0.2672, 0.4949], ["N", 0.3078, 0.183, 0.2402], ["Y", 0.5113, 0.4826, 0.5236], ["Y", 0.9281, 0.1469, 0.7995], ["Y", 0.9914, 0.4242, 0.2684], ["N", 0.4266, 0.7294, 0.8036], ["O", 0.4768, 0.9034, 0.8929], ["Y", 0.9506, 0.8034, 0.7908], ["Y", 0.1024, 0.5938, 0.3837], ["Y", 0.1678, 0.4296, 0.4883], ["O", 0.7837, 0.5814, 0.784], ["O", 0.4199, 0.2438, 0.5402], ["Y", 0.6733, 0.7615, 0.2431], ["O", 0.6852, 0.9705, 0.5196], ["La", 0.601, 0.1679, 0.8348], ["Y", 0.6261, 0.8396, 0.8547], ["Y", 0.6918, 0.5271, 0.8668], ["O", 0.3426, 0.0534, 0.8734], ["O", 0.1347, 0.0855, 0.3272], ["N", 0.6773, 0.1031, 0.3941], ["O", 0.2721, 0.0099, 0.6239], ["Y", 0.4426, 0.5753, 0.6498], ["O", 0.8871, 0.4825, 0.6462], ["Y", 0.7026, 0.8751, 0.5933], ["Y", 0.8614, 0.1176, 0.2277], ["O", 0.7953, 0.2119, 0.6032], ["O", 0.1971, 0.5997, 0.3052], ["Y", 0.7254, 0.9441, 0.3553], ["O", 0.0888, 0.9244, 0.493], ["N", 0.3465, 0.1948, 0.722], ["H", 0.4119, 0.6945, 0.1933], ["H", 0.3754, 0.1629, 0.2192], ["H", 0.7163, 0.2988, 0.2009], ["H", 0.6612, 0.4868, 0.2183], ["H", 0.3502, 0.0779, 0.9102], ["H", 0.9943, 0.7121, 0.8949], ["H", 0.9341, 0.8175, 0.9043], ["H", 0.4908, 0.9602, 0.9236]]}, "definitions": "The barrier for holes is the channel's valence edge less the insulator's, and that for electrons is the insulator's conduction edge less the channel's. By our own rule, the glass's valence edge passes over one filled level for every 20 anions, which in oxides usually puts it 0.2 to 0.7 eV under the highest, and with nitrogen can put it further. Its conduction edge passes over up to as many empty levels that are spread over fewer than ten atoms.", "notes_on_the_results": {"why_null": "Most of this design's stacks have no gap, so charge can cross their interfaces and pin the line-up. The mean barriers are left null, as are those of each stack with no gap."}, "run_times": ["r²SCAN and HSE06 on the channel in our DFT code, 2 runs (3 to 12 atoms): 8 to 30 s each on 16 vCPUs (AMD EPYC, Intel Xeon).", "melt, quench and vibrations of the glass with PET-MAD, 6 runs (99 atoms): 1,767 to 1,987 s each on 4 vCPUs (AMD EPYC).", "r²SCAN relaxation of the glass in our DFT code, 6 runs (99 atoms): 132 to 660 s each on 16 vCPUs (AMD EPYC, Intel Xeon).", "levels of the glass in our DFT code, once with HSE06 and twice with dielectric-dependent PBE0, 6 runs (99 atoms): 228 to 455 s each on 16 vCPUs (AMD EPYC).", "melt and quench of the film with PET-MAD, 16 runs (122 atoms): 691 to 2,136 s each on 4 vCPUs (AMD EPYC, Intel Xeon).", "relaxation of the sheet on the film with PET-MAD and D3, 16 runs (158 atoms): 229 to 1,014 s each on 4 vCPUs (AMD EPYC, Intel Xeon).", "r²SCAN+rVV10 relaxation of the stack in our DFT code, 16 runs (158 atoms): 66 to 253 s each on 16 vCPUs (AMD EPYC, Intel Xeon)."]}